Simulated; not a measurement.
{"formula": "YRh4Ge6", "space_group": "I-42m", "property": "plasma frequency and Fermi velocity", "method": {"name": "r²SCAN", "program": "The DFT code and BoltzTraP2 26.3.1", "known_error": "In our tests on 28 metals, its plasma frequencies missed the measured ones by 13% in the median and were mostly too high, most of all in the magnets Fe and FeSn, at 1.7 and 2.6 times the measured."}, "notes": ["BoltzTraP2 interpolated the bands from 244 irreducible k-points. The sums over the Fermi surface are at 300 K, without spin–orbit coupling. The plasma frequency is Drude's, unscreened. All electrons are taken to have one mean free path λ, which isn't calculated. Correlations that make electrons heavier are left out."], "values": {"plasma_frequency_eV": 2.94, "rms_fermi_velocity_1e5_m_per_s": 4.31, "resistivity_times_mean_free_path_1e-16_ohm_m2": 26.5, "lowest_plasma_frequency_eV": 1.37, "highest_plasma_frequency_eV": 3.47, "resistivity_times_mean_free_path_along_best_axis_1e-16_ohm_m2": 19.5, "resistivity_times_mean_free_path_along_worst_axis_1e-16_ohm_m2": 91.1}, "structure": {"cell": {"a": 6.549, "c": 8.954}, "sites": [["Y", "2a", 0, 0, 0], ["Rh", "8i", 0.1828, 0.1828, 0.412], ["Ge", "4c", 0, 0.5, 0], ["Ge", "8i", 0.1709, 0.1709, 0.6946]], "relaxed_in": "r²SCAN", "starting_structure": "a calculated one from the Alexandria database"}, "ground_state": {"method": "r²SCAN", "program": "dft", "energy_above_hull_meV_per_atom": 33, "magnetic_order": "none"}, "notes_on_the_results": {"notes": ["The plasma frequency is 3.47 eV in the ab plane and 1.37 along c, with a root mean square of 2.94. On their own k-mesh, these sums have 0.31 states per eV and atom at the Fermi level.", "The resistivity times λ is 19.5 × 10⁻¹⁶ Ω m² in the ab plane and 91.1 along c, with a harmonic mean of 26.5."]}, "run_times": {"this_property": ["r²SCAN single point with band energies (11 atoms, 6×6×6 k-mesh, bands at 40 k-points): 21 s on 4 vCPUs (AMD EPYC).", "r²SCAN single point with band energies, 4 runs (11 atoms, 6×6×6 k-mesh): from 13 s (bands at 102 k-points) to 38 s (bands at 320 k-points) on 16 vCPUs (AMD EPYC), summing to 1.8 min.", "BoltzTraP2, band interpolation and Boltzmann transport, 3 runs (11 atoms, 4 bands): from 3 s (102 irreducible k-points) to 4 s (40 irreducible k-points) on 4 vCPUs (AMD EPYC), summing to 10 s.", "Together these used 31 vCPU-minutes."]}}